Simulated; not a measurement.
{"formula": "Mg2Al3B10", "space_group": "P6/mmm", "property": "orbital make-up of the electronic states", "method": {"name": "r²SCAN, with Löwdin's projections of the states", "program": "our DFT code", "known_error": "In our tests on 61 crystals, our DFT code and VASP agreed within 0.05 eV on a centre and 1 point on a share nine times in ten, but another choice of orbitals often changes a share by 10 to 60% of itself, and typically moves a centre by 0.1 eV, or by 0.3 for an early metal's d and 0.7 for a metal's p."}, "notes": ["Our DFT code projects the states on free atoms' orbitals, made orthogonal by Löwdin's method, and our own script averages over energy, so counts and shares are approximate.", "A shell's centre is the mean energy of the middle 80% of its filled states, over all its element's atoms, and its marks are the means around their 10% and 90% points. Its count includes its share of the bonds, so a formally empty shell has one too.", "Energies are from the Fermi level, and states are counted down to −17 eV. A shell may have gaps between its marks, so its centre is a mean and needn't be a level. Weight in a distant band can pull a mark far out, and the centre too.", "Densities of states are of both spins, and are converged to about 5%, except beside narrow peaks and in dips. Those at the Fermi level are averaged over about 0.1 eV, so beside a steep edge they take in its tail.", "The rest of the states lies in shells that aren't named, such as most elements' outer s, or in no orbital, as between the atoms. Most metals' empty p shells aren't projected on, so their neighbours' counts and shares take in part of that weight."], "structure": {"cell": {"a": 3.022, "c": 16.676}, "sites": [["Mg", "2e", 0, 0, 0.2006], ["Al", "1a", 0, 0, 0], ["Al", "2e", 0, 0, 0.4001], ["B", "2d", "1/3", "2/3", 0.5], ["B", "4h", "1/3", "2/3", 0.0942], ["B", "4h", "1/3", "2/3", 0.3084]], "relaxed_in": "r²SCAN", "starting_structure": "a calculated one, made by putting other elements into a structure from the Materials Project or the Crystallography Open Database and relaxing it with the learned potential PET-OMat"}, "values": {"filled_shells": {"Al 3p": {"electrons_per_atom": 1.4, "centre_eV": -8.47, "lower_mark_eV": -13.7, "upper_mark_eV": -2.5}, "B 2p": {"electrons_per_atom": 2.8, "centre_eV": -5.11, "lower_mark_eV": -10.5, "upper_mark_eV": -1.5}}, "states_at_the_fermi_level_per_eV_per_atom": 0.086, "mean_states_per_eV_per_atom_in_ranges_from_the_fermi_level": {"−1.5 to 0 eV": 0.15, "−0.3 to 0 eV": 0.093, "0 to 0.3 eV": 0.071, "0 to 1.5 eV": 0.097}, "shares_at_the_fermi_level_percent": {"B 2p": 75, "Al 3p": 10, "the rest": 16}, "states_at_the_fermi_level_per_eV_per_atom_of_its_element": {"Al 3p": 0.042, "B 2p": 0.097}}, "ground_state": {"method": "r²SCAN", "program": "our DFT code", "energy_above_hull_meV_per_atom": 0, "magnetic_order": "none"}, "notes_on_the_results": {"notes": ["Within 1.5 eV of the Fermi level the density of states, per eV and atom and averaged over about 0.1 eV, is highest (0.20) at −0.90 eV. Within 1.5 eV of the Fermi level it is lowest (0.068) at +0.15 eV."]}, "run_times": {"this_property": ["Our DFT code, r²SCAN single point with density of states (15 atoms, 507 k-points, 2,500-point k-mesh for the density of states): 9 s on 16 vCPUs (AMD EPYC)."]}}